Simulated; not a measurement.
{"formula": "La5Sn3", "space_group": "I4/mcm", "property": "a calculation that gave no result", "of": {"calculation": "magnetocrystalline anisotropy", "settings": {"functional": "r2SCAN", "self-consistent": false}}, "method": {"name": "magnetocrystalline anisotropy, for the crystal as relaxed in r²SCAN", "program": "dft"}, "notes": ["The remaining notes are on the crystal's structure and ground state.", "r²SCAN can give a metal moments that are too large, or that the real one lacks, and can choose the wrong order."], "structure": {"cell": {"a": 12.849, "c": 6.47}, "sites": [["La", "4b", 0, 0.5, 0.25], ["La", "16k", 0.0833, 0.2152, 0], ["Sn", "4a", 0, 0, 0.25], ["Sn", "8h", 0.1602, 0.6602, 0]], "relaxed_in": "r²SCAN", "starting_structure": "a calculated one from the Materials Project"}, "ground_state": {"method": "r²SCAN", "program": "dft", "energy_above_hull_meV_per_atom": 0, "magnetic_order": "ferromagnetic"}, "notes_on_the_results": {"notes": ["The anisotropy is not settled, since the spins' response to spin–orbit coupling could not be solved."]}, "run_times": {"this_calculation": ["r²SCAN single point with force-theorem magnetic anisotropy, stopped by an error (16 atoms, 81 k-points, spin-polarised): 76 s on 16 vCPUs (AMD EPYC)."]}}